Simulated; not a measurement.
{"formula": "ZrAuAl2", "space_group": "Cmcm", "property": "optical response and colour of a metal", "method": {"name": "r²SCAN", "program": "dft", "known_error": "In our tests on 21 metals, its reflectance near 633 nm missed the measured one by 4 percentage points in the median, but by 19 to 28 in copper, TiN and AuAl₂, and in an earlier test by 38 in VN."}, "notes": ["The spectrum is that of independent particles, without local fields or spin–orbit coupling. The free electrons' damping isn't calculated, but taken as 0.1 eV. The transitions between bands are smeared by 0.1 eV, and their lifetimes, which would smooth peaks and dips, are left out.", "A reflectance is a flat surface's at normal incidence, and the colour is that of its mirror reflection in daylight. They and ε are means over polarisations. The film is free-standing and has that mean ε, and the sunlight is AM1.5G. The sphere is far smaller than the wavelength, and a value for a range is a mean over photon energy.", "r²SCAN puts the filled d bands of Au too high, so any transitions from them begin too low, in a true metal by some tenths of an eV.", "The lowest plasmon is taken as the first energy at which ε₁ rises through zero with an ε₂ under 2, or under 5 if that zero is sharp. The strongest peak of energy loss can lie far higher. Over 8 eV ε₁ often grazes zero, so the plasmon can be many eV wide, and another zero could have counted. Its energy hasn't been tested against measurement."], "caution": "The crystal's structure or ground state is in some doubt; see the notes after the results.", "structure": {"cell": {"a": 4.106, "b": 10.285, "c": 6.73}, "sites": [["Zr", "4c", 0, 0.0632, 0.25], ["Au", "4c", 0, 0.7749, 0.25], ["Al", "8f", 0, 0.3784, 0.0558]], "relaxed_in": "r²SCAN", "starting_structure": "a calculated one from the Alexandria database"}, "values": {"unscreened_plasma_energy_of_free_electrons_eV": 3.79, "least_unscreened_plasma_energy_over_polarisations_eV": 3.51, "polarisation_of_plasmon_and_onset": "along c", "lowest_plasmon_eV": 15.56, "interband_onset_eV": null, "reflectance_percent": {"450 nm": 50, "550 nm": 50, "633 nm": 53, "650 nm": 53}, "permittivity_at_633_nm": {"ε1": 1.8, "ε2": 21}, "interband_ε2": {"0.5 eV": 38, "0.75 eV": 34, "1 eV": 29, "1.25 eV": 24, "1.5 eV": 28, "2 eV": 20, "3 eV": 15, "5 eV": 12}, "colour_CIELAB": {"L*": 77, "a*": 1, "b*": 0, "C*": 1}, "sunlight_absorbed_by_an_opaque_piece_percent": 45, "daylight_through_a_10_nm_film_percent": 23, "width_of_hyperbolic_range_eV": 0.0, "absorption_of_a_small_sphere_in_water_um2_per_um3": {"400 to 700 nm": 13, "700 to 1350 nm": 4.9}, "mean_interband_ε2_from_800_to_2500_nm": 30}, "ground_state": {"method": "r²SCAN", "program": "dft", "energy_above_hull_meV_per_atom": 50, "magnetic_order": "none"}, "notes_on_the_results": {"notes": ["The free electrons' plasma energy is 3.79 eV (3.8 along a, 3.5 along b and 4.1 along c). The plasmon is given for light polarised along c, where the crystal conducts best. That polarisation's ε₁ first rises through zero at 0.89 eV, but with an ε₂ of 25 that is too damped to count as a plasmon. The lowest zero that is sharp, or has little loss, is the plasmon at 15.56 eV.", "For light polarised along c, the ε₂ of the transitions between bands is already over 1 at 0.3 eV, the lowest energy that is looked at, so no onset is given. A clear window, in which it stays under 1 just above the plasmon, is looked for only where the plasmon lies under 5 eV.", "At 633 nm, by axis, ε is 3.5 + 16i along a, −0.36 + 23i along b and 2.3 + 24i along c. Depending on the polarisation, it reflects 47% along a, 56% along b and 55% along c, a contrast of 10 points by the unrounded values.", "The absorption of a small sphere of it in water has no strong, clear peak between 0.5 and 5 eV, but rises to 45 μm² per μm³ by 5 eV. The sphere's plasmon needs ε₁ near −3.5 and a small ε₂.", "From 1.95 eV to 3.22 eV, ε₁ is negative for one polarisation and positive for another, and that is the widest of several such stretches. But to count as hyperbolic it has to be larger in size than ε₂ in both, and no such range is 0.05 eV wide. Within that stretch it comes nearest at 2.76 eV, where ε is 4.7 + 20i along a, 0.58 + 15i along b and −1.3 + 17i along c.", "The remaining notes are on the crystal's structure and ground state.", "Another structure of this formula, one from Alexandria in space group P4/mmm, lies 17 meV per atom below the crystal."]}, "run_times": {"this_property": ["r²SCAN single point with independent-particle optics (8 atoms, 540 k-points, 270-point k-mesh for the optics, 91 bands, k·p interpolation between the k-points): 1.7 min on 4 vCPUs (Intel Xeon)."]}}